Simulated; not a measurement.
{"formula": "Y2CoNi3P4", "space_group": "P-4m2", "property": "magnetic ground state among collinear orders", "method": {"name": "r²SCAN", "program": "dft", "known_error": "On metals of V to Ni other than oxides and halides in our tests, it told rightly whether a magnet has a net moment or is an antiferromagnet in 82 of 96, made strong magnets' net moments 14% too large on average, and gave moments to 13 of 22 that have no magnetic order. Its competing phases and elements may have used any of our builds. Put on one zero, their energies agreed within 0.13 meV per atom in nine of ten, but about one magnetic run in fifty ended in another state."}, "notes": ["The moments are spins alone, and a site's is that within a sphere whose radius is about 0.4 of its atom's shortest bond.", "A label such as Ni1 counts that element's sites, in the structure's order.", "The polarisation is averaged over about 0.1 eV.", "Moments that are too large can reverse the polarisation's sign, as they do in iron.", "r²SCAN puts the magnetic metals Cr, Fe and Co too low in energy beside many of their compounds, so one that has been made can seem unstable, most of all where that element is among its competing phases.", "In our tests r²SCAN made most magnetic metals' net moments too large, a few by over half. A weak moment can be several times too large, and even a large one may not be real."], "caution": "Some of these results are doubtful; see the notes after them.", "structure": {"cell": {"a": 3.941, "c": 9.112}, "sites": [["Y", "2g", 0, 0.5, 0.252], ["Co", "1a", 0, 0, 0], ["Ni", "1b", 0.5, 0.5, 0], ["Ni", "2g", 0, 0.5, 0.6168], ["P", "1c", 0.5, 0.5, 0.5], ["P", "1d", 0, 0, 0.5], ["P", "2g", 0, 0.5, 0.8668]], "relaxed_in": "r²SCAN", "starting_structure": "a calculated one from the Alexandria database"}, "values": {"magnetic_order": "ferromagnetic", "kind_of_order_is_decided_in_this_method": false, "net_moment_μB_per_formula_unit": 1.48, "magnetisation_T": 0.12, "site_moments_μB": {"Co": 1.25, "Ni1": 0.37}, "spin_polarisation_at_fermi_level_percent": 36, "list_of_orders": [{"order": "parallel spins", "energy_meV_per_magnetic_atom": 0}, {"order": "spins opposed in none of the Co–Co pairs at 3.94 Å and all at 9.11 Å", "energy_meV_per_magnetic_atom": 2.2}, {"order": "spins opposed in 1/4 of the Co–Co pairs at 3.94 Å and none at 9.11 Å", "energy_meV_per_magnetic_atom": 51}, {"order": "spins opposed in all of the Co–Co pairs at 3.94 Å and none at 9.11 Å", "energy_meV_per_magnetic_atom": 75}]}, "ground_state": {"method": "r²SCAN", "program": "dft", "energy_above_hull_meV_per_atom": 40}, "notes_on_the_results": {"notes": ["By their coarse meshes of k-points, the list's energies can be several meV off.", "The magnetic order is undecided, since the lowest states are too close to rank with confidence. One of them has opposed spins and no net moment, and the values are for another.", "This is the lowest state found from nine collinear starts. The list's distances and energies, per Co, are from rougher runs with fewer k-points, on the structure relaxed from parallel spins. With the two compared states relaxed and with the full k-points, the best other state lies 3.2 meV per Co higher. The list leaves out further states, from +75 up."]}}